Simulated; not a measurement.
{"fragment": "Ru(CH2CHCHCH2)(CO)3", "formula": "RuC7H6O3", "covered_by": "H*, 16 in the cell, or 10.1 a nm²", "face": "Ru(0001)", "about": "Part of a network of reactions for the thermal atomic layer deposition of Ru on itself. The slab was cut from the crystal at rev-vdW-DF2's lattice (a = 2.711, c = 4.276 Å), and is 6.4 Å thick, with its lowest 50% of atoms held. In rev-vdW-DF2's tests of this slab with Cl, CO and an adatom, a finer k-mesh than the energies' moved an energy of adsorption by up to 0.01 eV (0.5%), a wider cell (where the site was the same) by 0.01 eV (0.6%), and more held layers by 0.07 eV (3.3%), where the percentages are of those energies' mean size.", "method": "Plane-wave PAW DFT in our DFT code. rev-vdW-DF2 made the structures and vibrations, from starts that learned potentials proposed, and r²SCAN+rVV10, optB88-vdW and RPBE are single points on those structures. optB88-vdW is close kin to rev-vdW-DF2, so their agreement shows little. RPBE has no dispersion, so it binds large fragments too weakly, to the slab and to each other. A star marks what is adsorbed. Energies are electronic, with no zero-point energy unless they say so. PET-MAD ran with D3 dispersion. The slab is Ru100, with its lowest 50 atoms held, in a cell of 1.59 nm² by 25 Å, with a dipole correction. Its k-mesh is 2×2 shifted for structures and 3×3 shifted for energies, which are extrapolated from a Gaussian smearing of 0.2 eV. Each energy had a search for lower electronic states. rev-vdW-DF2's also tested for a magnet, and the other methods have spin only where it found one. In a bond or a structure the slab's atoms are marked (s) and the layer's (l), and z is from the slab's highest atom under the layer alone. Atoms count as bonded within 1.22 times the sum of their covalent radii plus 0.1 Å, and hollows of different stacking aren't told apart. Wavenumbers are with the slab held still, so by the reduced mass the stretch of a bond to one of its atoms is too low, by up to about half where that atom is much the lighter. The layer is held still too, so the stretch of a heavy atom's bond to one of its light atoms can be several times too low. The layer's copies are spectators, and whatever the equation names is added to them. Every structure has that same count, which stay whole on the slab but are arranged anew, and its energy is taken against the layer alone, as its own search arranged it, which needn't be the lowest way. What is added can squeeze the spectators into the rest of a small cell, which can cost more than on a wide face at this coverage. Only a metal atom that is added, bare or in a complex, may bond to spectators, and not if one of its ligands is their like. Any other bond to one counts as another species, and so as another step. Whether such a layer would form, or last at a process's temperature, isn't tested here.", "the_layer_alone_in_rev-vdW-DF2": {"copies_by_their_bonds": {"H to 3 Ru": 16}}, "known_errors": ["Against 9 binding energies of H, O and small molecules on Ru, Rh and Ir, derived from measurements, the mean absolute error was 0.33 eV (29% of the mean size) in rev-vdW-DF2, 0.49 (43%) in r²SCAN+rVV10, 0.33 (29%) in optB88-vdW and 0.29 (25%) in RPBE. In rev-vdW-DF2, all of them were too strong. RPBE's error is mostly that of NH₃ and two alkanes, which it binds too weakly or not at all. In rev-vdW-DF2, 7 differences between them of over 0.2 eV (0.61 on average) were 25% off, and 100% had the right sign. So rev-vdW-DF2 missed our pass mark (0.2 eV and 25%, with differences under 50% off and 85% right in sign). Trends between faces are barely tested. No measured case had a halogen, a precursor or a large ligand, or was on Mo or a compound.", "In all 26 whole reactions that were checked against tabulated enthalpies (of metal halides, carbonyls and RuO₄), all four methods put the way from the gaseous precursor to the film too far uphill, by a mean 1.6 to 1.9 eV a molecule (47% to 57% of the mean size). Their spread doesn't show this error, and how it's shared among the steps is unknown.", "That check is of clean faces. Among spectators only two values were checked, water's binding among O on Ru and CO's barrier to burning among O on Rh (with 0.44 of a layer, against the measured 0.5), and the mean absolute error was 0.18 eV (20% of the mean size) in rev-vdW-DF2, 0.33 (37%) in r²SCAN+rVV10, 0.18 (21%) in optB88-vdW and 0.27 (30%) in RPBE. These are too few for a pass.", "A lower arrangement may exist. A fragment that is no step's reactant has seldom had such a start.", "Of 161 random states and tops on covered faces, a search twice as long from another seed found one lower by over 0.1 eV for 29 (18%), by 1.12 eV at most, and only a higher one for 25. It found one for 1 of the 2 that had none.", "In 14 random cases with no spin in the narrower cells, VASP's r²SCAN+rVV10 gave the saddles' heights over their two ends within 0.008 eV of this program's on average (1.0% of their mean size), and 0.04 eV at worst."], "search": "The learned potential PET-MAD relaxed 56 starts, and then 32 changes to the lowest. The starts brought the free molecule down onto the layer or into a hole in it, or took its poses from the clean face, so a lower form may lie behind a barrier. Another learned potential relaxed the lowest again. DFT relaxed 5 of the proposed structures. The given state is from one that was taken from the path of a step.", "reaction": "Ru(CH2CHCHCH2)(CO)3(g) → Ru(CH2CHCHCH2)(CO)3*", "its_energy_eV": {"covered": {"rev-vdW-DF2": -3.45, "r²SCAN+rVV10": -4.04, "optB88-vdW": -3.27, "RPBE": -0.8, "range": "3.24 eV, 112% of their mean size (0.77 eV without RPBE)", "signs": "agree"}, "clean": {"rev-vdW-DF2": -4.23, "r²SCAN+rVV10": -4.88, "optB88-vdW": -4.0, "RPBE": -1.61}}, "rise_from_the_clean_face_eV": {"rev-vdW-DF2": 0.78, "r²SCAN+rVV10": 0.84, "optB88-vdW": 0.74, "RPBE": 0.81, "range": "0.10 eV, 13% of their mean size (0.10 eV without RPBE)", "signs": "agree"}, "entrance": "PET-MAD pressed the molecule through the layer onto the slab and lifted it off in several ways, and DFT relaxed only the highest point of the lowest one or two, with the height of its centre held and springs that keep its bonds from stretching far, which can raise it. A point whose layer then moved by over 0.8 Å is passed over, so the easiest way in may be lower. It lay 3.0 Å from the slab, and at -0.35 eV against the free molecule in rev-vdW-DF2. So no clear barrier over the gas was seen, but the potential may hide one further in.", "in_rev-vdW-DF2": {"bonded": "Ru to 3 Ru; C to 1 Ru (×3); C to 3 Ru (×2)", "bonded_on_the_clean_face": "Ru to 3 Ru; C to 1 Ru (×3); C to 3 Ru (×2); H to 1 Ru", "bonds_to_the_slab_Å": {"Ru1–Ru(s)": [2.61, 2.8, 2.82], "C7–Ru(s)": [2.21], "C9–Ru(s)": [2.22, 2.47, 2.48], "C12–Ru(s)": [2.53], "C14–Ru(s)": [1.91], "C16–Ru(s)": [2.02, 2.07, 2.13]}, "own_bonds_Å": {"Ru1–C2": 2.19, "Ru1–C5": 2.28, "C2–C5": 1.41, "C5–C7": 1.45, "C7–C9": 1.45, "Ru1–C12": 1.86, "C12–O13": 1.17, "Ru1–C14": 2.27, "C14–O15": 1.18, "Ru1–O17": 2.14, "C16–O17": 1.26}, "bader_charge_e": -0.92, "bader_charges_e": {"Ru1": 0.67, "C2": -0.12, "C5": -0.07, "C7": -0.08, "C9": -0.25, "C12": 0.81, "O13": -1.11, "C14": 0.73, "O15": -1.09, "C16": 0.38, "O17": -1.08}, "work_function_eV": {"the_layer_alone": 5.28, "with_it": 4.99}, "wavenumbers_cm-1": "65 78 90 97 113 154 165 178 186 196 227 230 285 310 328 334 350 377 387 405 412 423 449 468 509 528 542 668 766 843 878 920 941 989 1012 1129 1188 1203 1269 1310 1385 1411 1470 1811 1873 2719 2859 3003 3022 3024 3113", "to_the_nearest_spectators_Å": ["C12–H(l) 2.36", "H10–H(l) 2.37", "H11–H(l) 2.44"], "structure_Å": "Ru1 0.00 0.00 2.26; C2 -1.21 0.53 4.00; H3 -1.29 -0.39 4.59; H4 -0.80 1.40 4.52; C5 -2.08 0.70 2.90; H6 -2.76 -0.12 2.65; C7 -2.32 1.98 2.26; H8 -1.64 2.78 2.55; C9 -3.63 2.42 1.81; H10 -3.80 3.51 2.01; H11 -4.51 1.84 2.15; C12 0.81 1.65 2.51; O13 1.33 2.51 3.12; C14 2.03 -0.96 1.96; O15 2.49 -1.27 3.00; C16 -1.06 -2.20 1.32; O17 -0.86 -1.94 2.54; Ru(s) 0.31 1.70 0.03; Ru(s) 1.69 -0.61 0.11; Ru(s) -1.06 -0.57 -0.05; Ru(s) -2.44 1.76 0.06; Ru(s) -5.11 1.75 -0.05; Ru(s) -3.79 4.07 -0.04; Ru(s) -2.41 -2.94 0.02; Ru(s) 0.31 -2.97 -0.02; H(l) 0.26 3.33 0.95; H(l) -3.78 5.66 1.01; H(l) -6.49 0.97 1.03"}, "notes_on_the_results": {"doubts": ["Ru(CH2CHCHCH2)(CO)3* has a ligand that touches its Ru only by another atom than the usual C, which is 2.61 Å away.", "Ru(CH2CHCHCH2)(CO)3* on the clean face has a ligand that touches its Ru only by another atom than the usual C, which is 2.66 Å away."]}, "run_times": ["a search for a fragment's layers with the learned potential PET-MAD (138 atoms): 2,236 s on 16 vCPUs (AMD EPYC).", "anneals by molecular dynamics, and relaxations with a learned potential, and not DFT (116 atoms): 110 s on one shared H100.", "relaxations with a learned potential, and not DFT, 2 runs (116 to 133 atoms): 1 to 2 s each on one shared H100.", "rev-vdW-DF2 relaxation of a slab in our DFT code, 10 runs (116 to 133 atoms): 65 to 1,251 s each on 16 vCPUs (AMD EPYC, Intel Xeon).", "rev-vdW-DF2 single point on a slab in our DFT code, with a search for lower electronic states, 7 runs (116 to 133 atoms): 39 to 2,080 s each on 16 vCPUs (AMD EPYC, Intel Xeon).", "a search for a fragment's poses with the learned potential PET-MAD (117 atoms): 2,322 s on 16 vCPUs (AMD EPYC).", "a search for a fragment's poses among spectators with the learned potential PET-MAD (133 atoms): 1,535 s on 16 vCPUs (AMD EPYC).", "r²SCAN+rVV10 single point on a slab in our DFT code, with a search for lower electronic states, 4 runs (116 to 133 atoms): 326 to 714 s each on 16 vCPUs (AMD EPYC, Intel Xeon).", "optB88-vdW single point on a slab in our DFT code, with a search for lower electronic states, 4 runs (116 to 133 atoms): 90 to 242 s each on 16 vCPUs (AMD EPYC, Intel Xeon).", "RPBE single point on a slab in our DFT code, with a search for lower electronic states, 4 runs (116 to 133 atoms): 61 to 303 s each on 16 vCPUs (AMD EPYC, Intel Xeon).", "a run of our DFT code that needed more memory (133 atoms): 3,474 s on 16 vCPUs (Intel Xeon).", "rev-vdW-DF2 single point on a slab in our DFT code, with a search for lower electronic states (133 atoms): 464 s on 32 vCPUs (AMD EPYC).", "rev-vdW-DF2 force constants of an adsorbate by finite differences in our DFT code, 3 runs (133 atoms): 1,194 to 1,882 s each on 16 vCPUs (AMD EPYC, Intel Xeon).", "rev-vdW-DF2 relaxation with a molecule's height held in our DFT code, with the learned potential PET-MAD choosing the steps, 2 runs (133 atoms): 369 to 590 s each on 16 vCPUs (AMD EPYC)."]}